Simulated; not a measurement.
{"formula": "AuScTe2", "space_group": "P-42_1m", "property": "band gap under pressure", "method": {"name": "r²SCAN+rVV10, from cells of slightly less and more volume with the shape and atoms relaxed, at 0 K", "program": "dft", "known_error": "In our tests of r²SCAN on nine mostly stiff crystals without moments, the gap's dE/d ln V was on average 1.0 eV from the measured one and its dE/dP 7 meV per GPa, though a soft crystal's error per GPa can be many times that."}, "notes": ["The remaining notes are on the crystal's structure and ground state.", "The ground state's two gaps alone don't show whether spin–orbit coupling has inverted the bands.", "Without spin–orbit coupling, a narrow gap in r²SCAN+rVV10 of a compound of Sb, Te, Hg or Tl can be too wide as well as too narrow.", "With spin–orbit coupling a gap in r²SCAN+rVV10 is usually too narrow, unless the bands are inverted, so it needn't be nearer the real one than the gap without."], "caution": "Some of these results are doubtful; see the notes after them.", "values": {"gap_slope_with_pressure_meV_per_GPa": -23.6, "gap_slope_with_log_volume_eV": 1.36, "least_direct_gap_slope_with_log_volume_eV": 1.33, "hydrostatic_bulk_modulus_GPa": 57.9}, "structure": {"cell": {"a": 6.575, "c": 4.742}, "sites": [["Au", "2a", 0, 0, 0], ["Sc", "2c", 0, 0.5, 0.1677], ["Te", "4e", 0.1998, 0.6998, 0.6944]], "relaxed_in": "r²SCAN+rVV10", "starting_structure": "a calculated one from the Alexandria database"}, "ground_state": {"method": "r²SCAN+rVV10", "program": "dft", "energy_above_hull_meV_per_atom": 61, "band_gap_eV": 0.32, "band_gap_with_spin_orbit_eV": 0.16, "magnetic_order": "none"}, "notes_on_the_results": {"notes": ["With 1% less and more volume (steps of 0.01 in ln V), and the shape and atoms relaxed, the pressure changes by +0.59 and −0.57 GPa, which is a bulk modulus of 57.9 GPa. Each 1% of volume changes a by 0.34% and c by 0.32%.", "The r²SCAN+rVV10 gap changes by −13 meV when squeezed and by +14 meV when stretched, so dE/d ln V is 1.36 eV and dE/dP is −23.6 meV per GPa.", "The least direct gap changes by −13 meV when squeezed and by +14 meV when stretched, so its dE/d ln V is 1.33 eV and its dE/dP is −23.0 meV per GPa.", "Spin–orbit coupling may invert the bands, and these values, which leave it out, could then be far off."]}, "run_times": {"this_property": ["r²SCAN+rVV10 relaxation in a fixed cell, 5 runs (8 atoms, 180 k-points): from 6 s (3 steps) to 30 s (4 steps) on 16 vCPUs, summing to 65 s.", "r²SCAN+rVV10 single point with band energies, 3 runs (8 atoms, 175 k-points, bands at 28 k-points): 21 to 35 s each on 4 vCPUs (Intel Xeon), summing to 85 s.", "Together these used 23 vCPU-minutes."]}}